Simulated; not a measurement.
{"material": "amorphous Hf₀.₆Y₀.₄O₁.₅₄N₀.₁₇ on SiGe", "family": "amorphous insulators on silicon, germanium and other cubic channels", "design": {"channel": "SiGe", "host": "Hf", "guest": "Y", "share": 0.4, "nitrogen": 0.1}, "what": "one periodic stack of amorphous Hf₀.₆Y₀.₄O₁.₅₄N₀.₁₇ and SiGe(001), with two interfaces", "formula": "Hf26Y17Ge44N9O80Si44", "method": "A stack is periodic, with two abrupt interfaces on SiGe(001), and has no native oxide, interlayer, hydrogen or fixed charge. The insulator has just enough extra anions to take the electrons of the faces' cut bonds. The channel is an unstrained, ordered cell of eight atoms, and not a random alloy. The insulator was melted and quenched between the faces by the learned potential PET-MAD, with every mass set to 25 u, under restraints that keep the channel whole, its back bonds free of anions, the anions apart and the film unpolarised. Then r²SCAN relaxed it for up to about eight steps at one k-point, with the channel's inner planes held, and lined up the two sides by the potentials at their atoms. The insulator's edges are medians over 6 cells of the glass alone, which PET-MAD quenched and r²SCAN relaxed. They are from PBE0 with 1/ε∞ of exact exchange, in one snapshot of PET-MAD's zero-point and 300 K vibrations. The channel's edges are HSE06's at r²SCAN's lattice, with the valence edge raised as spin–orbit coupling raises r²SCAN's. The code is our DFT code, but for the channel's lattice and spin–orbit shift and the glass's ε∞, which are VASP's.", "check_against_measurements": {"summary": "This method failed its check, against internal photoemission from one group on 12 channels and photoemission from seven groups on silicon. Between channels, a change in the insulator's conduction edge over the channel's valence edge was 0.68 eV off (root mean square), where 0.5 was allowed and predicting no change gives 0.70. A change of insulator was 0.69 eV off for electrons, against 0.64, and 0.87 for holes, against 0.92. Without silica, both were about twice as far off as predicting no change. Against internal photoemission, the conduction edges of insulators other than silica lay 0.5 eV too low on silicon, on average, and 0.5 eV too high on germanium. Barriers for holes were 0.7 eV too high on average, and Al₂O₃'s and HfO₂'s on silicon 0.9 to 2.3 eV too high. Nine of the alloy channels weren't compared, SiGe among them. The channel's gap, which the barrier for electrons subtracts, is unchecked, as are the density, the permittivity and the bonds.", "properties": {}}, "caveats": ["The potential feels no long-range field, and it sets where the ions near the interface end up, and so the interface's dipole. Melting eight pairs again in r²SCAN moved their mean barriers by up to 0.7 eV, and the standard errors leave that out.", "A stack has a gap if r²SCAN gives it over 0.3 eV at its one k-point. The others are averaged in, and the mean is unsound if they are the majority.", "By our own rule, a cell is partly crystallised if its cations' strongest Bragg peak is over half a perfect crystal's. Glassy ones have 0.15 to 0.4 of it, and some lie between.", "The hybrid's gaps of these glasses can miss those of real films by about 2 eV either way. Silica's is 9.9 eV against a measured 8.9 (Afanas'ev and Stesmans, 2000)."], "this_stack": {"electron_barrier_ev": 1.756, "hole_barrier_ev": 2.582, "r2scan_gap_at_one_k_point_ev": 1.058}, "mean_of_all_stacks": {"electron_barrier_ev": 1.883, "hole_barrier_ev": 2.455, "percent_with_a_gap": 90.0}, "partly_crystallised": false, "strongest_bragg_peak_of_the_cations": 0.287, "mean_atom_of_the_channel_faces": {"bonds_to_insulator_anions": 2.062, "bonds_to_insulator_cations": 0.0, "bonds_along_the_face": 0.0, "share_with_under_four_bonds": 0.0}, "largest_force_left_ev_angstrom": 0.073, "quench_ps": 13.8, "structure_from_learned_potential": {"lattice_angstrom": [[11.106, 0.0, 0.0], [0.0, 11.106, 0.0], [0.0, 0.0, 30.095]], "sites_fractional": [["Si", 0.9696, 0.9804, 0.4701], ["Ge", 0.2531, 0.2704, 0.4555], ["Si", 0.0242, 0.4964, 0.4726], ["Ge", 0.2232, 0.7234, 0.4643], ["Si", 0.5251, 0.0114, 0.4586], ["Ge", 0.7078, 0.2309, 0.455], ["Si", 0.4811, 0.4798, 0.4591], ["Ge", 0.7575, 0.7759, 0.4585], ["Si", 0.1102, 0.3802, 0.4137], ["Ge", 0.3741, 0.1162, 0.4164], ["Si", 0.1072, 0.8727, 0.4209], ["Ge", 0.3769, 0.6277, 0.4165], ["Si", 0.6064, 0.372, 0.4094], ["Ge", 0.8748, 0.1223, 0.4192], ["Si", 0.6239, 0.8827, 0.4095], ["Ge", 0.8792, 0.6119, 0.4236], ["Si", 0.998, 0.2449, 0.3703], ["Ge", 0.2387, 0.9937, 0.3719], ["Si", 0.9967, 0.7426, 0.3725], ["Ge", 0.2456, 0.5024, 0.3694], ["Si", 0.4914, 0.2417, 0.3669], ["Ge", 0.753, 0.0058, 0.3674], ["Si", 0.5017, 0.7488, 0.369], ["Ge", 0.7463, 0.5003, 0.3712], ["Si", 0.1223, 0.125, 0.3229], ["Ge", 0.3778, 0.375, 0.3229], ["Si", 0.1223, 0.625, 0.3229], ["Ge", 0.3778, 0.875, 0.3229], ["Si", 0.6223, 0.125, 0.3229], ["Ge", 0.8778, 0.375, 0.3229], ["Si", 0.6223, 0.625, 0.3229], ["Ge", 0.8778, 0.875, 0.3229], ["Si", 0.0027, 0.0, 0.2768], ["Ge", 0.2472, 0.25, 0.2768], ["Si", 0.0027, 0.5, 0.2768], ["Ge", 0.2472, 0.75, 0.2768], ["Si", 0.5027, 0.0, 0.2768], ["Ge", 0.7472, 0.25, 0.2768], ["Si", 0.5027, 0.5, 0.2768], ["Ge", 0.7472, 0.75, 0.2768], ["Si", 0.1223, 0.375, 0.2306], ["Ge", 0.3778, 0.125, 0.2306], ["Si", 0.1223, 0.875, 0.2306], ["Ge", 0.3778, 0.625, 0.2306], ["Si", 0.6223, 0.375, 0.2306], ["Ge", 0.8778, 0.125, 0.2306], ["Si", 0.6223, 0.875, 0.2306], ["Ge", 0.8778, 0.625, 0.2306], ["Si", 0.0027, 0.25, 0.1845], ["Ge", 0.2472, 0.0, 0.1845], ["Si", 0.0027, 0.75, 0.1845], ["Ge", 0.2472, 0.5, 0.1845], ["Si", 0.5027, 0.25, 0.1845], ["Ge", 0.7472, 0.0, 0.1845], ["Si", 0.5027, 0.75, 0.1845], ["Ge", 0.7472, 0.5, 0.1845], ["Si", 0.1223, 0.125, 0.1384], ["Ge", 0.3778, 0.375, 0.1384], ["Si", 0.1223, 0.625, 0.1384], ["Ge", 0.3778, 0.875, 0.1384], ["Si", 0.6223, 0.125, 0.1384], ["Ge", 0.8778, 0.375, 0.1384], ["Si", 0.6223, 0.625, 0.1384], ["Ge", 0.8778, 0.875, 0.1384], ["Si", 0.0104, 0.9966, 0.0904], ["Ge", 0.2494, 0.2469, 0.0878], ["Si", 0.0071, 0.4984, 0.0901], ["Ge", 0.2505, 0.7474, 0.0915], ["Si", 0.5004, 0.9988, 0.0887], ["Ge", 0.7499, 0.2502, 0.0967], ["Si", 0.5027, 0.5004, 0.0923], ["Ge", 0.7477, 0.7472, 0.0882], ["Si", 0.1335, 0.3825, 0.0406], ["Ge", 0.3803, 0.1222, 0.0374], ["Si", 0.1308, 0.8714, 0.0412], ["Ge", 0.4069, 0.6508, 0.0468], ["Si", 0.6291, 0.3694, 0.0501], ["Ge", 0.8928, 0.1448, 0.0522], ["Si", 0.6154, 0.869, 0.0405], ["Ge", 0.8892, 0.6272, 0.0418], ["Si", 0.9917, 0.2697, 0.9983], ["Ge", 0.2796, 0.9621, 0.9862], ["Si", 0.0283, 0.7348, 0.9935], ["Ge", 0.2609, 0.5374, 0.0002], ["Si", 0.5296, 0.2435, 0.9996], ["Ge", 0.7421, 0.0316, 0.0134], ["Si", 0.5237, 0.8055, 0.9704], ["Ge", 0.7685, 0.4751, 0.0007], ["Hf", 0.4525, 0.6009, 0.7406], ["O", 0.0892, 0.7977, 0.6494], ["Hf", 0.8859, 0.4341, 0.908], ["O", 0.1668, 0.9249, 0.7903], ["Hf", 0.1327, 0.1217, 0.7692], ["O", 0.3624, 0.47, 0.7746], ["O", 0.8135, 0.3981, 0.8474], ["O", 0.5328, 0.5267, 0.507], ["O", 0.4905, 0.9801, 0.7478], ["O", 0.5822, 0.2592, 0.7032], ["O", 0.2043, 0.2505, 0.5115], ["Hf", 0.3396, 0.8862, 0.7626], ["O", 0.3529, 0.6919, 0.6022], ["Hf", 0.688, 0.2958, 0.634], ["O", 0.2012, 0.1096, 0.8399], ["O", 0.7525, 0.3469, 0.4927], ["O", 0.8715, 0.5282, 0.6584], ["O", 0.7204, 0.4871, 0.9434], ["Y", 0.4525, 0.521, 0.6298], ["O", 0.5862, 0.9206, 0.668], ["O", 0.9159, 0.8448, 0.8038], ["Y", 0.387, 0.3258, 0.5466], ["O", 0.2419, 0.7052, 0.7545], ["N", 0.6319, 0.1248, 0.6229], ["Y", 0.1494, 0.585, 0.9002], ["N", 0.8061, 0.335, 0.5837], ["Hf", 0.9234, 0.106, 0.7038], ["O", 0.3214, 0.5185, 0.944], ["O", 0.5488, 0.6662, 0.9589], ["O", 0.7348, 0.688, 0.8436], ["O", 0.7866, 0.7081, 0.7179], ["O", 0.5256, 0.2986, 0.8032], ["O", 0.5876, 0.6697, 0.6041], ["O", 0.3188, 0.3946, 0.6063], ["O", 0.8937, 0.3706, 0.9773], ["O", 0.6329, 0.4642, 0.6578], ["O", 0.3978, 0.1402, 0.5526], ["O", 0.0288, 0.0552, 0.5107], ["O", 0.3727, 0.3823, 0.4729], ["Hf", 0.1684, 0.6487, 0.6852], ["O", 0.5613, 0.3764, 0.5802], ["N", 0.847, 0.3963, 0.7516], ["O", 0.0257, 0.3565, 0.6227], ["O", 0.9191, 0.0141, 0.6437], ["Y", 0.4108, 0.1233, 0.8203], ["O", 0.9768, 0.2134, 0.8652], ["N", 0.7391, 0.1934, 0.7992], ["O", 0.8079, 0.0047, 0.9601], ["O", 0.0264, 0.9644, 0.8836], ["Y", 0.4806, 0.0949, 0.6878], ["O", 0.0253, 0.7126, 0.7245], ["O", 0.1385, 0.5934, 0.6206], ["O", 0.3126, 0.1297, 0.6582], ["Hf", 0.9471, 0.3881, 0.6916], ["O", 0.2283, 0.4714, 0.8476], ["O", 0.3732, 0.9209, 0.8323], ["N", 0.6148, 0.1177, 0.4825], ["O", 0.9968, 0.4333, 0.5204], ["Hf", 0.1569, 0.2889, 0.8612], ["O", 0.1344, 0.6356, 0.9763], ["O", 0.3422, 0.2794, 0.8602], ["Y", 0.9017, 0.7892, 0.8816], ["O", 0.3276, 0.8679, 0.6868], ["Y", 0.9655, 0.5258, 0.5927], ["Hf", 0.4585, 0.8021, 0.6437], ["Hf", 0.1737, 0.7433, 0.5825], ["Hf", 0.1998, 0.9377, 0.8667], ["O", 0.0104, 0.5949, 0.8018], ["O", 0.2495, 0.9777, 0.9282], ["O", 0.5636, 0.4037, 0.8789], ["Hf", 0.656, 0.333, 0.755], ["O", 0.3345, 0.5653, 0.6883], ["O", 0.8149, 0.7814, 0.6321], ["Y", 0.2232, 0.0605, 0.5425], ["Y", 0.569, 0.0503, 0.5548], ["O", 0.1271, 0.5991, 0.479], ["O", 0.1294, 0.1497, 0.5961], ["O", 0.5563, 0.1207, 0.8722], ["O", 0.0249, 0.1748, 0.9594], ["O", 0.4548, 0.596, 0.8706], ["O", 0.1037, 0.4839, 0.7048], ["O", 0.747, 0.9405, 0.5712], ["Hf", 0.6601, 0.0368, 0.917], ["Hf", 0.5106, 0.5077, 0.9313], ["O", 0.686, 0.752, 0.5113], ["N", 0.5463, 0.6855, 0.6894], ["Y", 0.1984, 0.2868, 0.6475], ["Hf", 0.9302, 0.8283, 0.6883], ["Hf", 0.4146, 0.4336, 0.8371], ["O", 0.7952, 0.9567, 0.7117], ["O", 0.216, 0.9134, 0.5892], ["Hf", 0.8214, 0.7762, 0.5599], ["O", 0.969, 0.7929, 0.9507], ["N", 0.0709, 0.2132, 0.7057], ["Hf", 0.6625, 0.2659, 0.8576], ["O", 0.4907, 0.8909, 0.5866], ["O", 0.495, 0.345, 0.9636], ["Y", 0.9832, 0.248, 0.5609], ["O", 0.0676, 0.3994, 0.9065], ["O", 0.5709, 0.8764, 0.9242], ["N", 0.1023, 0.2977, 0.7962], ["N", 0.7908, 0.9802, 0.8746], ["Hf", 0.7081, 0.63, 0.6586], ["O", 0.4738, 0.9235, 0.4977], ["O", 0.8272, 0.247, 0.6764], ["O", 0.2723, 0.7509, 0.5202], ["Y", 0.1688, 0.9931, 0.6536], ["Hf", 0.9265, 0.0914, 0.9108], ["Y", 0.632, 0.842, 0.7343], ["O", 0.6586, 0.9016, 0.8022], ["Hf", 0.8016, 0.9982, 0.8088], ["Y", 0.8103, 0.5923, 0.7858], ["O", 0.8746, 0.8731, 0.488], ["Hf", 0.7033, 0.4403, 0.545], ["O", 0.3829, 0.8375, 0.9776], ["O", 0.9432, 0.1026, 0.7758], ["O", 0.7935, 0.5927, 0.564], ["Y", 0.1616, 0.4818, 0.7767], ["Y", 0.5598, 0.7696, 0.8486], ["O", 0.7647, 0.2068, 0.9086], ["Hf", 0.9068, 0.2824, 0.8028], ["O", 0.0457, 0.9628, 0.7138], ["O", 0.6175, 0.1293, 0.981], ["O", 0.9979, 0.7305, 0.5604], ["O", 0.6102, 0.5122, 0.7624], ["Hf", 0.7381, 0.9818, 0.6356], ["O", 0.9427, 0.5944, 0.8983], ["O", 0.3037, 0.0906, 0.755], ["O", 0.4744, 0.7484, 0.7781], ["Hf", 0.0731, 0.7648, 0.7886], ["O", 0.1331, 0.7596, 0.8572], ["Y", 0.4846, 0.7464, 0.5391]]}, "structure_after_r2scan": {"lattice_angstrom": [[11.106, 0.0, 0.0], [0.0, 11.106, 0.0], [0.0, 0.0, 30.095]], "sites_fractional": [["Si", 0.9733, 0.9804, 0.4699], ["Ge", 0.2551, 0.2738, 0.456], ["Si", 0.0255, 0.5002, 0.4723], ["Ge", 0.2252, 0.7242, 0.465], ["Si", 0.5255, 0.0141, 0.4591], ["Ge", 0.7103, 0.2309, 0.4555], ["Si", 0.4836, 0.4801, 0.4591], ["Ge", 0.7577, 0.7794, 0.4585], ["Si", 0.1117, 0.3809, 0.4143], ["Ge", 0.3739, 0.1189, 0.4171], ["Si", 0.1102, 0.8717, 0.4214], ["Ge", 0.3794, 0.6301, 0.4175], ["Si", 0.6099, 0.3712, 0.4101], ["Ge", 0.8766, 0.1232, 0.4198], ["Si", 0.6242, 0.8849, 0.4098], ["Ge", 0.8775, 0.6147, 0.4248], ["Si", 0.9991, 0.2457, 0.3701], ["Ge", 0.2401, 0.9943, 0.3717], ["Si", 0.997, 0.7432, 0.3725], ["Ge", 0.2475, 0.5032, 0.3697], ["Si", 0.4926, 0.2437, 0.3671], ["Ge", 0.7543, 0.0067, 0.3673], ["Si", 0.5028, 0.7501, 0.3689], ["Ge", 0.7473, 0.5005, 0.3711], ["Si", 0.1223, 0.125, 0.3229], ["Ge", 0.3778, 0.375, 0.3229], ["Si", 0.1223, 0.625, 0.3229], ["Ge", 0.3778, 0.875, 0.3229], ["Si", 0.6223, 0.125, 0.3229], ["Ge", 0.8778, 0.375, 0.3229], ["Si", 0.6223, 0.625, 0.3229], ["Ge", 0.8778, 0.875, 0.3229], ["Si", 0.0027, 0.0, 0.2768], ["Ge", 0.2472, 0.25, 0.2768], ["Si", 0.0027, 0.5, 0.2768], ["Ge", 0.2472, 0.75, 0.2768], ["Si", 0.5027, 0.0, 0.2768], ["Ge", 0.7472, 0.25, 0.2768], ["Si", 0.5027, 0.5, 0.2768], ["Ge", 0.7472, 0.75, 0.2768], ["Si", 0.1223, 0.375, 0.2306], ["Ge", 0.3778, 0.125, 0.2306], ["Si", 0.1223, 0.875, 0.2306], ["Ge", 0.3778, 0.625, 0.2306], ["Si", 0.6223, 0.375, 0.2306], ["Ge", 0.8778, 0.125, 0.2306], ["Si", 0.6223, 0.875, 0.2306], ["Ge", 0.8778, 0.625, 0.2306], ["Si", 0.0027, 0.25, 0.1845], ["Ge", 0.2472, 0.0, 0.1845], ["Si", 0.0027, 0.75, 0.1845], ["Ge", 0.2472, 0.5, 0.1845], ["Si", 0.5027, 0.25, 0.1845], ["Ge", 0.7472, 0.0, 0.1845], ["Si", 0.5027, 0.75, 0.1845], ["Ge", 0.7472, 0.5, 0.1845], ["Si", 0.1223, 0.125, 0.1384], ["Ge", 0.3778, 0.375, 0.1384], ["Si", 0.1223, 0.625, 0.1384], ["Ge", 0.3778, 0.875, 0.1384], ["Si", 0.6223, 0.125, 0.1384], ["Ge", 0.8778, 0.375, 0.1384], ["Si", 0.6223, 0.625, 0.1384], ["Ge", 0.8778, 0.875, 0.1384], ["Si", 0.0093, 0.9981, 0.091], ["Ge", 0.2492, 0.2473, 0.0886], ["Si", 0.0058, 0.4996, 0.0905], ["Ge", 0.2503, 0.7478, 0.0919], ["Si", 0.4992, 0.9999, 0.089], ["Ge", 0.7501, 0.2504, 0.0974], ["Si", 0.5009, 0.5008, 0.0929], ["Ge", 0.7475, 0.7482, 0.0889], ["Si", 0.1361, 0.3854, 0.0417], ["Ge", 0.3796, 0.1251, 0.0378], ["Si", 0.1302, 0.8731, 0.0421], ["Ge", 0.4119, 0.6554, 0.0475], ["Si", 0.6285, 0.3703, 0.0516], ["Ge", 0.8936, 0.1466, 0.0526], ["Si", 0.6163, 0.8711, 0.0414], ["Ge", 0.8875, 0.6287, 0.042], ["Si", 0.9938, 0.2731, 0.0005], ["Ge", 0.2794, 0.9638, 0.9881], ["Si", 0.0288, 0.7371, 0.995], ["Ge", 0.2634, 0.5432, 0.0022], ["Si", 0.5303, 0.2465, 0.0012], ["Ge", 0.7435, 0.0343, 0.0144], ["Si", 0.5247, 0.8091, 0.9722], ["Ge", 0.7687, 0.4743, 0.0029], ["Hf", 0.4569, 0.6065, 0.7413], ["O", 0.0933, 0.8008, 0.65], ["Hf", 0.8877, 0.4381, 0.9099], ["O", 0.1689, 0.9308, 0.7914], ["Hf", 0.1344, 0.1264, 0.7696], ["O", 0.365, 0.4768, 0.776], ["O", 0.8165, 0.3998, 0.8497], ["O", 0.536, 0.5227, 0.5077], ["O", 0.4944, 0.9872, 0.7493], ["O", 0.5815, 0.2632, 0.7048], ["O", 0.2081, 0.254, 0.5124], ["Hf", 0.3428, 0.8934, 0.763], ["O", 0.3538, 0.6975, 0.604], ["Hf", 0.6904, 0.3013, 0.6343], ["O", 0.2042, 0.1143, 0.8417], ["O", 0.7558, 0.3438, 0.4946], ["O", 0.876, 0.5349, 0.6594], ["O", 0.7213, 0.4888, 0.9458], ["Y", 0.4548, 0.526, 0.6303], ["O", 0.5893, 0.9264, 0.6684], ["O", 0.9203, 0.8499, 0.8048], ["Y", 0.3923, 0.3298, 0.5469], ["O", 0.2441, 0.7109, 0.7558], ["N", 0.6362, 0.1294, 0.6236], ["Y", 0.1503, 0.5885, 0.9016], ["N", 0.8108, 0.3429, 0.5855], ["Hf", 0.9248, 0.1109, 0.7039], ["O", 0.3227, 0.5241, 0.9458], ["O", 0.5517, 0.6696, 0.9607], ["O", 0.7374, 0.6923, 0.8439], ["O", 0.7895, 0.7134, 0.7183], ["O", 0.5305, 0.3049, 0.8045], ["O", 0.5891, 0.6751, 0.605], ["O", 0.3238, 0.3978, 0.6068], ["O", 0.8956, 0.3741, 0.98], ["O", 0.6346, 0.4693, 0.6597], ["O", 0.4007, 0.1447, 0.5545], ["O", 0.0325, 0.0539, 0.511], ["O", 0.3752, 0.3836, 0.4732], ["Hf", 0.1706, 0.6501, 0.6856], ["O", 0.5669, 0.3794, 0.5816], ["N", 0.8517, 0.4036, 0.7534], ["O", 0.0283, 0.3609, 0.6238], ["O", 0.9226, 0.0225, 0.6434], ["Y", 0.4157, 0.1273, 0.8205], ["O", 0.9796, 0.2169, 0.8665], ["N", 0.7428, 0.1988, 0.8005], ["O", 0.8091, 0.0098, 0.9609], ["O", 0.0301, 0.9694, 0.8855], ["Y", 0.4825, 0.0985, 0.6878], ["O", 0.0278, 0.7162, 0.7255], ["O", 0.1406, 0.5958, 0.6213], ["O", 0.3128, 0.1348, 0.66], ["Hf", 0.9502, 0.3941, 0.6922], ["O", 0.2313, 0.4751, 0.8493], ["O", 0.3763, 0.9263, 0.8334], ["N", 0.617, 0.1184, 0.4832], ["O", 0.9977, 0.437, 0.5205], ["Hf", 0.1604, 0.2927, 0.8623], ["O", 0.1355, 0.6389, 0.9784], ["O", 0.3462, 0.2833, 0.8605], ["Y", 0.9063, 0.7932, 0.8824], ["O", 0.3338, 0.8751, 0.6884], ["Y", 0.9671, 0.5295, 0.5927], ["Hf", 0.4615, 0.8074, 0.6447], ["Hf", 0.1755, 0.7476, 0.5833], ["Hf", 0.2026, 0.9431, 0.8679], ["O", 0.0142, 0.6011, 0.8041], ["O", 0.2525, 0.9818, 0.9299], ["O", 0.5643, 0.4064, 0.881], ["Hf", 0.6593, 0.3378, 0.7554], ["O", 0.3375, 0.5692, 0.6893], ["O", 0.8187, 0.7852, 0.632], ["Y", 0.2273, 0.0644, 0.5422], ["Y", 0.5712, 0.0539, 0.5552], ["O", 0.1301, 0.6001, 0.4806], ["O", 0.1334, 0.1553, 0.5964], ["O", 0.5594, 0.1247, 0.8731], ["O", 0.0269, 0.1802, 0.961], ["O", 0.4581, 0.6003, 0.8722], ["O", 0.1072, 0.4867, 0.7065], ["O", 0.749, 0.9433, 0.5712], ["Hf", 0.6615, 0.0404, 0.918], ["Hf", 0.5118, 0.5118, 0.9328], ["O", 0.6856, 0.7551, 0.5114], ["N", 0.5499, 0.6926, 0.6905], ["Y", 0.2017, 0.2922, 0.6477], ["Hf", 0.934, 0.8311, 0.6885], ["Hf", 0.4177, 0.4383, 0.8381], ["O", 0.7995, 0.9603, 0.7113], ["O", 0.2163, 0.9185, 0.5894], ["Hf", 0.8243, 0.7794, 0.559], ["O", 0.9703, 0.7964, 0.9522], ["N", 0.0731, 0.2174, 0.7067], ["Hf", 0.665, 0.2707, 0.859], ["O", 0.4931, 0.8954, 0.5871], ["O", 0.4937, 0.3479, 0.9654], ["Y", 0.9867, 0.2527, 0.5612], ["O", 0.0689, 0.4029, 0.9079], ["O", 0.5716, 0.8809, 0.9263], ["N", 0.1051, 0.3028, 0.7975], ["N", 0.794, 0.983, 0.8759], ["Hf", 0.7107, 0.6351, 0.6587], ["O", 0.4735, 0.9284, 0.4989], ["O", 0.8273, 0.2546, 0.679], ["O", 0.2745, 0.7523, 0.5212], ["Y", 0.169, 0.0003, 0.6532], ["Hf", 0.9287, 0.096, 0.9124], ["Y", 0.6356, 0.8488, 0.7346], ["O", 0.663, 0.9064, 0.803], ["Hf", 0.8051, 0.0029, 0.8101], ["Y", 0.8153, 0.6005, 0.7855], ["O", 0.8765, 0.8745, 0.4884], ["Hf", 0.7064, 0.443, 0.5449], ["O", 0.3832, 0.8405, 0.9792], ["O", 0.9456, 0.1073, 0.7761], ["O", 0.7946, 0.5973, 0.5646], ["Y", 0.1647, 0.488, 0.7784], ["Y", 0.5625, 0.7749, 0.849], ["O", 0.7664, 0.2093, 0.9099], ["Hf", 0.9098, 0.2876, 0.804], ["O", 0.0482, 0.967, 0.7138], ["O", 0.6181, 0.1328, 0.9826], ["O", 0.0003, 0.7335, 0.5612], ["O", 0.6126, 0.5171, 0.7634], ["Hf", 0.7423, 0.9858, 0.6353], ["O", 0.9442, 0.5986, 0.9011], ["O", 0.3057, 0.0934, 0.7566], ["O", 0.4782, 0.7538, 0.7787], ["Hf", 0.078, 0.7702, 0.7893], ["O", 0.1359, 0.7648, 0.8585], ["Y", 0.4854, 0.7528, 0.5395]]}, "definitions": "The barrier for holes is the channel's valence edge less the insulator's, and that for electrons is the insulator's conduction edge less the channel's. By our own rule, the glass's valence edge passes over one filled level for every 20 anions, which in oxides usually puts it 0.2 to 0.7 eV under the highest, and with nitrogen can put it further. Its conduction edge passes over up to as many empty levels that are spread over fewer than ten atoms.", "run_times": ["r²SCAN and HSE06 on the channel's crystal in our DFT code (8 atoms): 40 s on 16 vCPUs (AMD EPYC).", "melt, quench and vibrations of the glass with PET-MAD, 6 runs (95 atoms): 874 to 1,043 s each on 4 vCPUs (Intel Xeon).", "r²SCAN relaxation of the glass in our DFT code, 6 runs (95 atoms): 174 to 1,199 s each on 16 vCPUs (AMD EPYC, Intel Xeon).", "levels of the glass in our DFT code, once with HSE06 and twice with dielectric-dependent PBE0, 6 runs (95 atoms): 443 to 606 s each on 16 vCPUs (AMD EPYC, Intel Xeon).", "melt and quench of the insulator on the channel with PET-MAD, 10 runs (220 atoms): 545 to 1,591 s each on 16 vCPUs (AMD EPYC, Intel Xeon).", "r²SCAN relaxation of the stack in our DFT code, 10 runs (220 atoms): 201 to 731 s each on 16 vCPUs (AMD EPYC, Intel Xeon)."]}